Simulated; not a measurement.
{"formula": "GaMoO3", "space_group": "C2/c", "property": "electronic permittivity and Born charges", "method": {"name": "HSE06 perturbation theory, with the ions held, on the structure from r²SCAN+U (U = 2.7 eV on Mo), in its magnetic order and averaged over that order's domains", "program": "dft", "known_error": "In our tests of HSE06 on 15 magnetic insulators, beside four in which it gave no value or didn't finish, the electronic permittivity was typically 6% from the measured one, and no crystal's mean error was much over 10%, except in two compounds of Eu, whose values were 20 and 51% too high, but no tested crystal had a moment on a 4d or 5d metal."}, "notes": ["The indices and the reflectance, at normal incidence, hold well below the gap and above the vibrations, and the polarisability is by Clausius and Mossotti's relation. A single permittivity is a mean over directions, and the single index and the reflectance follow from the mean electronic permittivity. The principal indices are listed lowest first, and the birefringence is their spread.", "Tensors have x along a and y in the plane of a and b, and a Born tensor is that of the atom at its site's listed position, with a row for each direction of the field. An element's sites are numbered in the structure's order.", "The structure's stability wasn't tested in HSE06.", "The remaining notes are on the crystal's structure and ground state.", "The gap in r²SCAN+U may be too narrow, but a U on Mo or W can also open a gap in a crystal that is really a metal.", "r²SCAN+U can choose the wrong magnetic order, or give one to a crystal that really has none."], "caution": "The crystal's structure or ground state is in some doubt; see the notes after the results.", "structure": {"cell": {"a": 10.967, "b": 9.061, "c": 5.73, "beta": 114.02}, "sites": [["Ga", "8f", 0.2029, 0.0814, 0.1859], ["Mo", "4e", 0, 0.4068, 0.25], ["Mo", "4e", 0, 0.7631, 0.25], ["O", "8f", 0.1081, 0.2515, 0.1519], ["O", "8f", 0.1114, 0.4129, 0.6647], ["O", "8f", 0.1476, 0.0665, 0.8333]], "relaxed_in": "r²SCAN+U (U = 2.7 eV on Mo)", "starting_structure": "a calculated one from the Alexandria database"}, "values": {"electronic_permittivity": 4.12, "refractive_index": 2.03, "principal_refractive_indices": [1.961, 2.044, 2.082], "birefringence": 0.12, "reflectance_below_the_gap": 0.116, "electronic_polarisability_Å3_per_formula_unit": 7.91, "electronic_permittivity_tensor": [[3.89, 0, -0.11], [0, 4.33, 0], [-0.11, 0, 4.13]], "born_charges_e": [{"site": "Ga", "mean": 3.07, "tensor": [[3.34, -0.09, 0.26], [-0.11, 3.03, -0.59], [0.33, -0.62, 2.83]]}, {"site": "Mo1", "mean": 3.27, "tensor": [[2.75, 0, -0.87], [0, 3.5, 0], [-1.13, 0, 3.55]]}, {"site": "Mo2", "mean": 3.17, "tensor": [[2.65, 0, 0.04], [0, 3.46, 0], [0.33, 0, 3.38]]}, {"site": "O1", "mean": -2.14, "tensor": [[-1.79, 1.04, 0.22], [1.14, -2.32, -0.12], [0.17, -0.34, -2.32]]}, {"site": "O2", "mean": -2.07, "tensor": [[-2.31, -0.04, -0.13], [-0.01, -1.83, -0.01], [-0.14, 0.06, -2.09]]}, {"site": "O3", "mean": -2.07, "tensor": [[-1.95, 0.91, 0.06], [1.05, -2.37, -0.23], [0.03, -0.19, -1.89]]}]}, "ground_state": {"method": "r²SCAN+U", "program": "dft", "energy_above_hull_meV_per_atom": 92, "magnetic_order": "antiferromagnetic"}, "notes_on_the_results": {"notes": ["The remaining notes are on the crystal's structure and ground state.", "The crystal lies 92 meV per atom above another structure of this formula, one from our own calculations in space group C2/m.", "In its magnetic order, a distortion strains the crystal by up to 0.8% and shifts atoms by up to 0.03 Å, which is averaged out in the structure that is given.", "A U works against bonds between atoms of Mo or W, and favours moments in their place. In this crystal, atoms of Mo or W have moments, and their polyhedra share edges or faces. Not all such neighbours really bond. But if these do, their moments, their couplings and the gap may be false, and a form with shorter bonds may be more stable. An oxide may also seem much more stable than it is: of 36 with such moments, the U lowered the energy above the hull in 28, and by over 100 meV per atom in 11."]}, "run_times": {"this_property": ["HSE06 single point (40 atoms, 12 k-points, spin-polarised): 18 min on 16 vCPUs (Intel Xeon).", "HSE06 DFPT permittivity and Born charges with their ground state (40 atoms, 12 k-points, further k-points of its own for the field's response, spin-polarised): 35 min on 32 vCPUs (Intel Xeon).", "Together these used 24 vCPU-hours."]}}